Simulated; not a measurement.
{"formula": "CsRb2MgCl5", "space_group": "Immm", "property": "effective masses", "method": {"name": "r²SCAN+rVV10 without spin–orbit coupling or phonons, as the bare bands' conductivity masses, averaged over each edge's carriers at 300 K", "program": "The DFT code and BoltzTraP2 26.3.1", "known_error": "We have no test on bands as narrow as its holes', whose masses depend strongly on the functional, and whose real carriers often hop as small polarons, while in our tests the electrons' masses of 12 semiconductors were 8% off HSE06's."}, "notes": ["A carrier's mass is the harmonic mean over directions.", "The distance to the next band is the least at one k-point, among the states within 0.1 eV of the edge.", "Values are capped at 50 mₑ. A heavier mass is only rough, and the interpolation's noise can make it far too light.", "Coordinates of k are in the reciprocal axes of the conventional cell.", "The remaining notes are on the crystal's structure and ground state.", "The gap of a halide in r²SCAN+rVV10 is typically 25 to 35% too narrow, by our tests."], "structure": {"cell": {"a": 4.936, "b": 7.466, "c": 15.1}, "sites": [["Cs", "2a", 0, 0, 0], ["Rb", "4j", 0.5, 0, 0.2891], ["Mg", "2c", 0.5, 0.5, 0], ["Cl", "2d", 0.5, 0, 0.5], ["Cl", "8l", 0, 0.2367, 0.38]], "relaxed_in": "r²SCAN+rVV10", "starting_structure": "a calculated one from the Alexandria database"}, "values": {"electron_mass_mₑ": 0.47, "electron_masses_by_direction_mₑ": {"along c": 0.44, "along a": 0.46, "along b": 0.5}, "electron_density_of_states_mass_mₑ": 0.46, "effective_density_of_conduction_states_at_300_K_per_cm3": 7.8e+18, "conduction_bottom_at": "Γ", "distance_to_the_next_conduction_band_eV": 1.3, "hole_mass_mₑ": 3.2, "hole_masses_by_direction_mₑ": {"along b": 1.1, "along a": "over 50", "along c": "over 50"}, "hole_density_of_states_mass_mₑ": 9.2, "effective_density_of_valence_states_at_300_K_per_cm3": 7.1e+20, "valence_top_at": "zone-boundary point k = (0, 0, 1)", "distance_to_the_next_valence_band_eV": 0.03}, "ground_state": {"method": "r²SCAN+rVV10", "program": "dft", "energy_above_hull_meV_per_atom": 9, "magnetic_order": "none"}, "notes_on_the_results": {"notes": ["Holes, whose edge lies at the zone-boundary point k = (0, 0, 1): 1.09 mₑ along b, 55 along a and 61 along c, with a harmonic mean of 3.15. Their density-of-states mass, with all bands and valleys, is 9.25 mₑ. At the edge's own wavevector, the next band lies 0.08 eV lower. Among the states within 0.1 eV of the edge, that vertical distance falls to about 0.03 eV."]}, "run_times": {"this_property": ["r²SCAN+rVV10 single point with band energies, 3 runs (9 atoms, 45 k-points): from 4 s (bands at 1 k-point) to 9 s (bands at 42 k-points) on 4 vCPUs (AMD EPYC), summing to 20 s.", "r²SCAN+rVV10 single point with band energies, 4 runs (9 atoms, 45 k-points): from 7 s (bands at 247 k-points) to 34 s (bands at 320 k-points) on 16 vCPUs (Intel Xeon), summing to 88 s.", "BoltzTraP2, band interpolation and Boltzmann transport (9 atoms, 6 bands, 517 irreducible k-points): 14 s on 4 vCPUs (AMD EPYC).", "Together these used 26 vCPU-minutes."]}}